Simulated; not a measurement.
{"formula": "AgHg2BS4", "space_group": "Pmn2_1", "property": "electronic permittivity and Born charges", "method": {"name": "HSE06 perturbation theory, with the ions held, on the structure from r²SCAN", "program": "dft", "known_error": "In our tests of HSE06 on 19 crystals without moments, the electronic permittivity was typically 2% from the measured one, and at worst 35% too low."}, "notes": ["Those differ slightly, which adds to the error of any difference between the runs, and can by itself fail a check.", "The indices and the reflectance, at normal incidence, hold well below the gap and above the vibrations, and the polarisability is by Clausius and Mossotti's relation. A single permittivity is a mean over directions, and the single index and the reflectance follow from the mean electronic permittivity. The principal indices are listed lowest first, and the birefringence is their spread.", "Tensors have x along a and y in the plane of a and b, and a Born tensor is that of the atom at its site's listed position, with a row for each direction of the field. An element's sites are numbered in the structure's order.", "The structure's stability wasn't tested in HSE06.", "The values leave out spin–orbit coupling.", "The remaining notes are on the crystal's structure and ground state.", "r²SCAN puts Cu's and Ag's filled d levels too high, so such a compound's gap is typically 0.6 to 1.1 eV too narrow, and can close."], "caution": "Some of these results are doubtful; see the notes after them.", "structure": {"cell": {"a": 7.796, "b": 6.621, "c": 6.456}, "sites": [["Ag", "2a", 0, 0.148, 0], ["Hg", "4b", 0.2432, 0.2992, 0.4694], ["B", "2a", 0, 0.8108, 0.4944], ["S", "2a", 0, 0.0816, 0.6084], ["S", "2a", 0, 0.8099, 0.1947], ["S", "4b", 0.2088, 0.6784, 0.5848]], "relaxed_in": "r²SCAN", "starting_structure": "a calculated one from the Alexandria database"}, "values": {"electronic_permittivity": 7.12, "refractive_index": 2.67, "principal_refractive_indices": [2.62, 2.633, 2.751], "birefringence": 0.131, "reflectance_below_the_gap": 0.207, "electronic_polarisability_Å3_per_formula_unit": 26.7, "electronic_permittivity_tensor": [[6.86, 0, 0], [0, 6.93, 0], [0, 0, 7.57]], "born_charges_e": [{"site": "Ag", "mean": 1.11, "tensor": [[1.22, 0, 0], [0, 0.97, -0.13], [0, 0.07, 1.15]]}, {"site": "Hg", "mean": 2.68, "tensor": [[2.62, 0.1, -0.06], [0.11, 2.63, -0.06], [0.06, 0.18, 2.8]]}, {"site": "B", "mean": 1.76, "tensor": [[1.67, 0, 0], [0, 1.64, 0.35], [0, -0.41, 1.97]]}, {"site": "S1", "mean": -2.07, "tensor": [[-1.96, 0, 0], [0, -2.68, -0.12], [0, -0.28, -1.57]]}, {"site": "S2", "mean": -2.18, "tensor": [[-1.98, 0, 0], [0, -1.19, -0.17], [0, 0.01, -3.37]]}, {"site": "S3", "mean": -1.99, "tensor": [[-2.09, 0.62, -0.38], [0.46, -2.0, -0.11], [-0.34, -0.12, -1.89]]}]}, "ground_state": {"method": "r²SCAN", "program": "dft", "energy_above_hull_meV_per_atom": 29, "magnetic_order": "none"}, "notes_on_the_results": {"notes": ["The field's k-mesh was a little too coarse. So HSE06's response is corrected by two thirds of the change that r²SCAN shows from that mesh to a converged one, since HSE06's electronic permittivity changed by about that share in our tests. Uncorrected, the mean electronic permittivity is 6.96.", "Where the gap without exact exchange is narrow or closed, as it is here, HSE06's electronic permittivity can be far off."]}, "run_times": {"this_property": ["HSE06 single point (16 atoms, 36 k-points): 40 s on 16 vCPUs (AMD EPYC).", "HSE06 DFPT permittivity and Born charges with their ground state (16 atoms, 36 k-points): 19 min on 32 vCPUs (AMD EPYC).", "r²SCAN DFPT permittivity and Born charges with their ground state (16 atoms, 36 k-points): 1.9 min on 16 vCPUs (AMD EPYC).", "r²SCAN DFPT permittivity and Born charges with their ground state (16 atoms, 72 k-points, 180-point k-mesh for the density and further k-points of its own for the field's response): 4.5 min on 4 vCPUs (AMD EPYC 9R45).", "Together these used 11 vCPU-hours."]}}